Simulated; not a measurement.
{"material": "amorphous Sb₄₃Te₅₇", "family": "infrared chalcogenide glasses", "design": {"base": "Te", "second": "Sb", "second_percent": 43, "third": null, "third_percent": 0, "fourth": null, "fourth_percent": 0}, "nominal_atomic_percent": {"Sb": 43.0, "Te": 57.0}, "method": "One cell of this glass, which learned potentials quenched from the melt and DFT then relaxed. One cell's values scatter about the glass's. The melts were cooled under a load, which was chosen to bring six trial glasses near their measured densities. So fast a quench leaves more disorder than a real glass has, and the composition may really crystallise or unmix. The cells were relaxed in r²SCAN+rVV10 at one k-point, without spin, first by VASP and then more tightly by our DFT code, which moved this cell's atoms by up to 1.02 Å. The density, the neighbours, the spectrum and HSE06's levels are our DFT code's, of the cells as it left them. The moduli, the formation energy and any dielectric constant are VASP's, of the cells as VASP had left them. A cell counts as relaxed if no force is over 0.15 eV/Å. A learned potential proposes how the ions follow a strain or a field, and directions in which it slides are pinned. That can leave one cell's modulus a fifth too high. The moduli are Voigt's averages, an upper bound. Neighbours are counted within 0.4 Å of the sum of their covalent radii but not across four-membered rings, and their means are over the atoms. The mean bond length averages each kind of bond's median. The formation energy is from the elements' crystals and molecules, whose runs had their own cutoff and k-meshes, with no correction. The electrons' responses are plain r²SCAN's. The spectrum is our DFT code's, of independent electrons on a 2×2×2 mesh, with the empty bands raised by HSE06's shift. Tauc's line is fitted where α is 100,000 to 400,000 per cm. The index is at 1550 nm, from that spectrum alone. The index leaves out the defects' absorption, below the Tauc gap or under 0.25 eV in r²SCAN. From that cut up to the foot of the range of Tauc's fit, or to 0.2 eV above the cut if that is higher, ε₂ is capped by a curve of Tauc's form, (1 − cut/E)², which is scaled to meet the spectrum there, so that ε₂ falls to zero with no step. That shape is a choice. The cut, and the share of ε₂ that the cap keeps, are the whole glass's. A nearly gapless cell's index can be a fifth from the others'. The gap between a cell's HSE06 levels is left out where its gap at Γ in r²SCAN+rVV10 is under 0.25 eV, as such a cell may have a lower state with spin.", "check_against_measurements": {"summary": "Against measurements on chalcogenide films and glasses, this method's mean error, and its root-mean-square error in a change, were: density 3% low and 4% (32 cases, and 1 with no value); Young's modulus 14% low and 20% (32 cases); index 7% high and 11% (18 cases); dielectric constant κ 4% high and 24% (8 cases, and 2 with no value); Tauc gap 22% low and 29% (27 cases). Over amorphous materials of all sorts, they were 1% high and 2% for 50 bond lengths, and 1% high and 13% for 53 coordination numbers. Between like materials the Tauc gap did no better than predicting no change. There were too few cases to judge dielectric constant κ. No formation energy or thermal conductivity was compared. The check didn't have the cap on the spectrum, or our DFT code's relaxation, spectra and levels, so the errors with those are untested.", "properties": {"density": {"bar": "met", "least_change_taken_as_resolved": "10%"}, "Young's modulus": {"bar": "missed, with an error in a change of 20%, against a bar of 13% and 44% for predicting no change", "least_change_taken_as_resolved": "22%"}, "refractive index": {"bar": "missed, with an error in a change of 11%, against a bar of 3.5% and 22% for predicting no change", "least_change_taken_as_resolved": "13%"}, "mean bond length": {"bar": "missed, with an error in a change of 2.7% among films, against a bar of 2% and 22% for predicting no change", "least_change_taken_as_resolved": "4%"}, "mean coordination number": {"bar": "missed, with an error in a change of 13% (15% among films), against a bar of 10% and 69% for predicting no change", "least_change_taken_as_resolved": "17%"}}, "failed": {"Tauc gap, between like materials": "an error in a change of 29%, against a bar of 9% and 24% for predicting no change"}}, "atoms_in_the_cell": {"Sb": 44, "Te": 58}, "density_g_per_cm3": 5.787, "youngs_modulus_gpa": null, "mean_coordination": 2.647, "mean_bond_length_angstrom": 2.869, "formation_energy_ev_per_atom": 0.017, "refractive_index": 4.621, "tauc_gap_ev": 0.803, "bulk_modulus_gpa": null, "shear_modulus_gpa": null, "hse06_gap_between_levels_at_gamma_ev": null, "failures": ["It gave no response to a field. As VASP had left it, its gap in r²SCAN is under 0.25 eV, which is too narrow for a finite field."], "structure_from_the_learned_potential": {"cubic_cell_side_angstrom": 15.107, "positions_angstrom": {"Sb": [[3.303, 6.671, 14.738], [5.562, 14.972, 4.61], [7.068, 5.294, 11.582], [10.805, 7.112, 3.877], [1.436, 10.909, 10.514], [7.662, 2.452, 4.202], [14.361, 8.207, 6.17], [12.619, 7.053, 14.363], [14.717, 6.019, 4.275], [2.495, 5.14, 1.993], [8.527, 1.753, 12.046], [6.258, 12.885, 6.512], [0.115, 6.157, 13.682], [9.577, 8.42, 12.396], [14.564, 7.532, 10.046], [10.106, 4.308, 12.028], [12.333, 2.318, 14.596], [2.604, 5.489, 10.719], [14.571, 2.312, 3.243], [6.262, 6.044, 4.135], [5.463, 14.904, 14.745], [8.828, 1.568, 0.938], [1.348, 2.182, 13.713], [8.261, 2.174, 8.03], [4.044, 9.83, 8.733], [0.552, 12.163, 6.685], [8.613, 13.425, 9.41], [0.732, 0.03, 1.948], [1.506, 14.497, 4.862], [1.02, 4.655, 6.453], [12.149, 10.379, 2.31], [14.947, 10.435, 14.272], [12.729, 13.669, 11.296], [2.646, 0.785, 9.6], [4.149, 10.684, 4.404], [4.863, 11.785, 0.205], [13.534, 4.089, 7.655], [3.632, 9.474, 1.742], [6.166, 6.294, 0.036], [12.15, 14.288, 4.748], [12.159, 13.98, 1.125], [7.827, 6.076, 8.934], [7.598, 9.845, 6.509], [4.953, 13.003, 10.999]], "Te": [[11.881, 9.422, 5.22], [10.101, 4.3, 14.919], [6.436, 8.165, 2.138], [10.017, 4.339, 8.693], [6.718, 2.474, 14.426], [3.838, 11.08, 12.839], [2.621, 7.241, 3.83], [6.471, 10.813, 9.836], [6.171, 14.907, 8.623], [3.807, 13.313, 3.157], [0.006, 1.464, 10.204], [3.571, 4.252, 13.204], [12.509, 12.393, 6.836], [9.27, 11.264, 12.436], [3.412, 1.138, 5.976], [1.66, 6.973, 7.955], [5.128, 8.36, 6.562], [3.369, 0.545, 12.294], [10.231, 0.629, 9.792], [8.593, 4.888, 2.938], [14.403, 10.256, 8.834], [3.287, 3.452, 8.852], [14.401, 8.229, 1.135], [6.334, 2.781, 10.503], [1.544, 11.647, 1.069], [7.133, 13.945, 12.562], [14.851, 4.714, 11.21], [9.378, 8.336, 9.59], [14.374, 0.061, 14.409], [14.087, 12.936, 3.168], [9.876, 1.62, 5.672], [3.299, 12.369, 7.676], [9.139, 12.883, 6.692], [8.683, 7.263, 5.776], [6.546, 8.631, 13.262], [5.13, 4.158, 2.255], [13.831, 14.428, 8.76], [7.533, 10.695, 15.009], [7.074, 11.045, 3.985], [1.606, 8.492, 12.063], [12.284, 11.52, 14.636], [11.916, 1.713, 2.533], [2.891, 1.731, 0.931], [12.641, 8.802, 12.139], [6.219, 3.581, 6.342], [12.337, 4.518, 5.134], [10.295, 12.613, 2.994], [14.601, 4.027, 0.38], [11.138, 11.57, 10.225], [0.993, 10.223, 4.715], [14.401, 1.092, 5.871], [10.243, 0.016, 14.124], [5.082, 7.164, 10.868], [12.552, 6.729, 8.105], [12.362, 2.67, 11.659], [0.214, 12.748, 12.254], [7.331, 14.206, 1.66], [10.024, 8.646, 1.601]]}}, "structure_relaxed_by_dft": {"cubic_cell_side_angstrom": 15.412, "positions_angstrom": {"Sb": [[3.436, 6.835, 15.069], [5.569, 15.396, 4.176], [7.065, 5.464, 11.843], [10.902, 7.289, 3.876], [1.616, 11.05, 10.885], [7.95, 2.526, 4.438], [14.656, 8.343, 6.28], [12.744, 7.161, 14.736], [14.913, 6.102, 4.458], [2.608, 5.398, 2.073], [8.873, 1.815, 12.25], [6.605, 13.406, 6.112], [15.309, 6.105, 14.069], [9.828, 8.656, 12.545], [15.051, 7.652, 10.15], [10.363, 4.377, 12.446], [12.734, 2.351, 15.161], [2.684, 5.353, 11.292], [14.933, 2.107, 3.446], [6.203, 6.127, 4.177], [5.663, 0.148, 14.805], [9.129, 1.53, 0.943], [1.376, 2.128, 14.167], [8.547, 2.377, 8.245], [4.258, 10.159, 8.876], [0.914, 12.362, 6.812], [8.652, 13.923, 9.46], [0.886, 15.279, 2.092], [1.699, 14.757, 5.005], [0.919, 4.735, 6.596], [12.286, 10.592, 2.258], [14.946, 10.599, 14.401], [13.011, 13.842, 11.321], [2.533, 0.87, 9.892], [3.804, 9.948, 3.93], [4.893, 12.159, 0.186], [13.705, 4.231, 7.774], [3.22, 9.945, 1.084], [6.283, 6.618, 0.17], [12.384, 14.348, 5.066], [12.361, 14.26, 1.271], [8.031, 6.211, 9.214], [8.035, 10.081, 6.515], [5.06, 13.417, 11.175]], "Te": [[12.191, 9.514, 5.151], [10.476, 4.248, 15.372], [6.44, 8.375, 2.35], [10.293, 4.549, 9.115], [7.108, 2.63, 14.766], [3.977, 11.504, 13.026], [2.957, 7.167, 4.262], [6.6, 11.213, 10.042], [6.361, 15.365, 8.645], [3.816, 13.314, 3.448], [15.243, 1.381, 10.285], [3.743, 4.261, 13.725], [12.873, 12.35, 7.027], [9.601, 11.482, 12.441], [3.614, 1.101, 6.036], [1.656, 7.043, 8.077], [5.618, 8.65, 6.919], [3.216, 0.448, 12.575], [10.477, 0.728, 9.988], [8.59, 4.909, 3.01], [14.976, 10.318, 9.031], [3.388, 3.502, 9.282], [14.453, 8.532, 1.153], [6.592, 2.866, 10.761], [1.257, 11.962, 0.814], [7.245, 14.249, 12.755], [14.825, 4.666, 11.662], [9.458, 8.563, 9.758], [14.755, 0.037, 14.867], [14.287, 13.233, 3.268], [10.254, 1.952, 5.907], [3.533, 12.65, 7.824], [9.336, 13.505, 6.747], [8.83, 7.426, 5.8], [6.603, 8.861, 13.702], [5.132, 4.193, 2.359], [14.084, 14.484, 8.798], [7.449, 10.927, 15.338], [7.44, 11.402, 4.063], [1.543, 8.72, 12.425], [12.4, 11.888, 14.921], [12.257, 1.674, 2.638], [2.926, 1.709, 1.046], [12.758, 8.758, 12.397], [6.405, 3.602, 6.515], [12.574, 4.646, 5.229], [10.429, 12.98, 3.029], [14.934, 4.095, 0.63], [11.389, 11.768, 10.279], [1.059, 10.61, 4.594], [14.622, 0.986, 6.005], [10.637, 0.098, 14.421], [4.918, 7.032, 10.871], [12.92, 6.953, 8.198], [12.675, 2.8, 12.017], [0.125, 12.899, 12.443], [7.363, 14.565, 1.456], [10.09, 8.916, 1.652]]}}, "structure_as_vasp_had_left_it": {"cubic_cell_side_angstrom": 15.399, "positions_angstrom": {"Sb": [[3.364, 6.76, 15.124], [5.592, 15.332, 4.559], [7.078, 5.38, 11.813], [10.833, 7.251, 4.015], [1.523, 11.021, 10.862], [7.959, 2.595, 4.245], [14.643, 8.444, 6.269], [12.772, 7.175, 14.74], [15.106, 6.24, 4.428], [2.592, 5.252, 2.129], [8.856, 1.792, 12.189], [6.388, 13.283, 6.491], [15.337, 6.148, 14.012], [9.827, 8.587, 12.512], [14.882, 7.641, 10.189], [10.352, 4.361, 12.329], [12.683, 2.389, 15.071], [2.626, 5.471, 11.089], [14.85, 2.219, 3.347], [6.07, 6.178, 4.119], [5.66, 0.005, 14.835], [9.081, 1.449, 0.918], [1.47, 2.209, 14.061], [8.544, 2.311, 8.103], [4.183, 10.063, 8.98], [0.683, 12.35, 6.844], [8.706, 13.79, 9.517], [0.821, 15.317, 1.997], [1.491, 14.774, 5.063], [1.077, 4.879, 6.581], [12.371, 10.553, 2.353], [15.12, 10.596, 14.516], [12.987, 13.886, 11.361], [2.647, 0.874, 9.857], [4.145, 10.824, 4.287], [4.977, 12.056, 0.133], [13.834, 4.24, 7.706], [3.614, 9.849, 1.558], [6.254, 6.496, 0.094], [12.347, 14.4, 4.946], [12.374, 14.211, 1.15], [7.981, 6.178, 9.165], [7.749, 10.07, 6.553], [5.072, 13.272, 11.225]], "Te": [[12.145, 9.541, 5.264], [10.446, 4.301, 15.227], [6.474, 8.343, 2.2], [10.231, 4.508, 8.926], [7.064, 2.543, 14.698], [3.939, 11.314, 13.034], [2.987, 7.229, 4.077], [6.608, 11.086, 10.051], [6.311, 15.222, 8.736], [3.834, 13.53, 3.262], [15.355, 1.433, 10.321], [3.664, 4.314, 13.595], [12.789, 12.505, 7.025], [9.545, 11.426, 12.496], [3.463, 1.14, 6.044], [1.696, 7.107, 8.235], [5.311, 8.63, 6.828], [3.337, 0.478, 12.552], [10.469, 0.67, 9.938], [8.6, 5.047, 2.958], [14.817, 10.354, 9.062], [3.465, 3.523, 9.196], [14.591, 8.467, 1.142], [6.567, 2.828, 10.682], [1.455, 11.875, 0.957], [7.288, 14.167, 12.739], [14.822, 4.697, 11.587], [9.494, 8.498, 9.707], [14.754, 0.017, 14.86], [14.31, 13.25, 3.205], [10.229, 1.919, 5.756], [3.253, 12.619, 8.163], [9.212, 13.327, 6.737], [8.699, 7.455, 5.872], [6.623, 8.769, 13.627], [5.184, 4.138, 2.336], [14.038, 14.637, 8.841], [7.567, 10.838, 15.234], [7.137, 11.316, 4.03], [1.492, 8.627, 12.405], [12.467, 11.756, 14.95], [12.174, 1.69, 2.552], [2.967, 1.677, 0.961], [12.77, 8.823, 12.409], [6.404, 3.548, 6.401], [12.799, 4.606, 5.114], [10.529, 12.885, 3.08], [14.939, 4.087, 0.58], [11.359, 11.783, 10.33], [1.021, 10.599, 4.7], [14.676, 1.096, 5.951], [10.608, 0.085, 14.304], [4.964, 7.097, 10.948], [12.878, 6.9, 8.141], [12.643, 2.77, 11.888], [0.148, 12.943, 12.434], [7.395, 14.543, 1.527], [10.159, 8.866, 1.742]]}}, "notes_on_the_results": {"why_null": "Values of hse06_gap_between_levels_at_gamma_ev that aren't known to be sound are left out. Values of youngs_modulus_gpa, bulk_modulus_gpa and shear_modulus_gpa that aren't known to be sound are left out."}, "run_times": ["melt and quench on a learned NEP in LAMMPS, and an anneal on PET-MAD-S 1.6, 6 runs (98 to 102 atoms): 1,034 to 1,215 s each on 4 vCPUs (AMD EPYC).", "r²SCAN+rVV10 relaxation in our DFT code, 6 runs (98 to 102 atoms): 55 to 194 s each on 8 vCPUs (AMD EPYC).", "r²SCAN optical spectrum and HSE06 levels in our DFT code, 6 runs (98 to 102 atoms): 120 to 310 s each on 16 vCPUs (AMD EPYC, Intel Xeon)."]}